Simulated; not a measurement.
{"formula": "HfZrNi4In2", "space_group": "P-6m2", "property": "optical response and colour of a metal", "method": {"name": "r²SCAN", "program": "dft", "known_error": "In our tests on 21 metals, its reflectance near 633 nm missed the measured one by 4 percentage points in the median, but by 19 to 28 in copper, TiN and AuAl₂, and in an earlier test by 38 in VN."}, "notes": ["The spectrum is that of independent particles, without local fields or spin–orbit coupling. The free electrons' damping isn't calculated, but taken as 0.1 eV. The transitions between bands are smeared by 0.1 eV, and their lifetimes, which would smooth peaks and dips, are left out.", "A reflectance is a flat surface's at normal incidence, and the colour is that of its mirror reflection in daylight. They and ε are means over polarisations. The film is free-standing and has that mean ε, and the sunlight is AM1.5G. The sphere is far smaller than the wavelength, and a value for a range is a mean over photon energy. The dip is the lowest clear local minimum from 390 to 750 nm, and its place is only rough.", "The lowest plasmon is taken as the first energy at which ε₁ rises through zero with an ε₂ under 2, or under 5 if that zero is sharp. The strongest peak of energy loss can lie far higher. Over 8 eV ε₁ often grazes zero, so the plasmon can be many eV wide, and another zero could have counted. Its energy hasn't been tested against measurement."], "values": {"unscreened_plasma_energy_of_free_electrons_eV": 4.37, "least_unscreened_plasma_energy_over_polarisations_eV": 3.95, "polarisation_of_plasmon_and_onset": "across c", "lowest_plasmon_eV": 13.72, "interband_onset_eV": null, "reflectance_percent": {"450 nm": 48, "550 nm": 45, "633 nm": 38, "650 nm": 39}, "permittivity_at_633_nm": {"ε1": 5.4, "ε2": 11}, "dip_in_reflectance": {"wavelength_nm": 620, "reflectance_percent": 38}, "interband_ε2": {"0.5 eV": 29, "0.75 eV": 34, "1 eV": 28, "1.25 eV": 19, "1.5 eV": 14, "2 eV": 11, "3 eV": 16, "5 eV": 9.3}, "colour_CIELAB": {"L*": 72, "a*": -5, "b*": -4, "C*": 6}, "sunlight_absorbed_by_an_opaque_piece_percent": 48, "daylight_through_a_10_nm_film_percent": 30, "width_of_hyperbolic_range_eV": 0.0, "absorption_of_a_small_sphere_in_water_um2_per_um3": {"400 to 700 nm": 12, "700 to 1350 nm": 7.8}, "mean_interband_ε2_from_800_to_2500_nm": 26}, "structure": {"cell": {"a": 4.274, "c": 7.975}, "sites": [["Hf", "1a", 0, 0, 0], ["Zr", "1d", "1/3", "2/3", 0.5], ["Ni", "2g", 0, 0, 0.34], ["Ni", "2h", "1/3", "2/3", 0.157], ["In", "2i", "2/3", "1/3", 0.2489]], "relaxed_in": "r²SCAN", "starting_structure": "a calculated one from the Open Quantum Materials Database"}, "ground_state": {"method": "r²SCAN", "program": "dft", "energy_above_hull_meV_per_atom": 40, "magnetic_order": "none"}, "notes_on_the_results": {"notes": ["The free electrons' plasma energy is 4.37 eV (4.6 across c and 4.0 along c). The plasmon is given for light polarised across c, where the crystal conducts best. That polarisation's ε₁ first rises through zero at 1.61 eV, but with an ε₂ of 14 that is too damped to count as a plasmon. The lowest zero that is sharp, or has little loss, is the plasmon at 13.72 eV.", "Up to 8 eV, the mean ε₂ of the transitions between bands has local peaks of 38 at 0.8 eV and 17 at 3.2 eV. For light polarised across c, the ε₂ of the transitions between bands is already over 1 at 0.3 eV, the lowest energy that is looked at, so no onset is given. A clear window, in which it stays under 1 just above the plasmon, is looked for only where the plasmon lies under 5 eV.", "At 633 nm, by axis, ε is 4.9 + 13i across c and 6.2 + 7.4i along c. Depending on the polarisation, it reflects 41% across c and 31% along c, a contrast of 10 points.", "Between 0.5 and 5 eV, a small sphere of it in water absorbs with its most prominent peak at 1.80 eV, where its cross-section for each volume is 12 μm² per μm³ and ε is 3.1 + 9.7i for the polarisation that absorbs most. By 5 eV that cross-section has risen further, to 56. The sphere's plasmon needs ε₁ near −3.5 and a small ε₂.", "From 3.31 eV to 3.54 eV, ε₁ is negative for one polarisation and positive for another, and that is the widest of several such stretches. But to count as hyperbolic it has to be larger in size than ε₂ in both, and no such range is 0.05 eV wide. Within that stretch it comes nearest at 3.51 eV, where ε is 0.56 + 16i across c and −0.60 + 18i along c."]}, "run_times": {"this_property": ["r²SCAN single point with independent-particle optics (8 atoms, 600 k-points, 138 bands, k·p interpolation between the k-points): 1.7 min on 4 vCPUs (AMD EPYC)."]}}